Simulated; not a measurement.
{"formula": "CuSi2P3", "space_group": "Cc", "property": "Seebeck coefficient against doping and temperature", "of": {"carriers": "holes"}, "method": {"name": "Boltzmann equation at a constant relaxation time, on r²SCAN's bands with spin–orbit coupling", "program": "The DFT code and BoltzTraP2 26.3.1", "known_error": "In our tests on 18 doped crystals with gaps under 1 eV in r²SCAN, it missed 76 measured coefficients by 24 μV/K in the median, and nine in ten by under 100."}, "notes": ["BoltzTraP2 interpolated the bands from 530 k-points that symmetry leaves distinct, and misses further points near the edges by about 2 meV.", "The undoped values hang on the gap, and the coefficient above all on the assumption that electrons and holes have the same relaxation time. At 300 K they hold only for a perfect crystal, since a real one's defects can outnumber so few carriers.", "Each mass is that of one parabolic band with as many holes and the same conductivity or Seebeck coefficient. Those are of the holes alone, and count the undoped crystal's own among them.", "While one sign of carrier conducts, the coefficient depends on how the relaxation time changes with energy, and not on its length. The second set of values has scattering in proportion to the density of states, which in doped crystals missed measurements by more, nearly always falling short, and sometimes had the wrong sign.", "The highest power factor is sought among the dopings of 10¹⁷ to 10²¹ per cm³ that give the coefficient the carriers' own sign, and leave the Fermi level within 0.5 eV of the gap.", "Doping only moves the Fermi level in the static crystal's bands, which is crude at 10²¹ per cm³. Phonon drag and polarons are left out, and whether the crystal can be so doped or so heated isn't calculated."], "caution": "Some of these results are doubtful; see the notes after them.", "structure": {"cell": {"a": 6.383, "b": 11.104, "c": 6.389, "beta": 109.06}, "sites": [["Cu", "4a", 0, 0.0859, 0], ["Si", "4a", 0.0054, 0.249, 0.497], ["Si", "4a", 0.4834, 0.0824, 0.4958], ["P", "4a", 0.1176, 0.0832, 0.3729], ["P", "4a", 0.1245, 0.2526, 0.8769], ["P", "4a", 0.1267, 0.4183, 0.374]], "relaxed_in": "r²SCAN", "starting_structure": "a calculated one from the Alexandria database"}, "values": {"net_doping_per_cm3": [1e+18, 1e+19, 1e+20, 1e+21], "seebeck_coefficient_microvolt_per_K": {"300 K": [548, 352, 167, 31], "600 K": [297, 422, 234, 65], "900 K": [-59, 193, 270, 98]}, "seebeck_coefficient_with_scattering_by_density_of_states_microvolt_per_K": {"300 K": [480, 288, 128, 14], "600 K": [72, 373, 198, 31], "900 K": [-150, 68, 227, 52]}, "seebeck_coefficient_by_axis_microvolt_per_K": {"best conducting": {"300 K": [553, 356, 170, 29], "600 K": [330, 425, 234, 60], "900 K": [-23, 229, 267, 87]}, "second": {"300 K": [534, 337, 154, 29], "600 K": [414, 413, 223, 66], "900 K": [36, 223, 265, 102]}, "third": {"300 K": [560, 364, 191, 58], "600 K": [-260, 438, 290, 127], "900 K": [-337, -137, 331, 179]}}, "conductivity_over_relaxation_time_1e18_per_ohm_m_s": {"300 K": [0.051, 0.51, 5.0, 40], "600 K": [0.079, 0.48, 4.7, 38], "900 K": [0.66, 0.75, 4.3, 35]}, "conductivity_over_relaxation_time_by_axis_1e18_per_ohm_m_s": {"best conducting": {"300 K": [0.11, 1.1, 11, 89], "600 K": [0.17, 1.1, 10, 83], "900 K": [1.3, 1.6, 9.4, 74]}, "second": {"300 K": [0.039, 0.39, 3.6, 23], "600 K": [0.049, 0.33, 3.1, 22], "900 K": [0.38, 0.47, 2.8, 21]}, "third": {"300 K": [0.0042, 0.042, 0.42, 7.1], "600 K": [0.02, 0.053, 0.53, 7.8], "900 K": [0.3, 0.22, 0.67, 8.6]}}, "undoped_seebeck_coefficient_microvolt_per_K": {"300 K": -156, "600 K": -103, "900 K": -92}, "undoped_seebeck_coefficient_with_scattering_by_density_of_states_microvolt_per_K": {"300 K": -531, "600 K": -279, "900 K": -171}, "undoped_seebeck_coefficient_by_axis_microvolt_per_K": {"best conducting": {"300 K": -157, "600 K": -78, "900 K": -58}, "second": {"300 K": -887, "600 K": -495, "900 K": 8}, "third": {"300 K": 812, "600 K": 198, "900 K": -349}}, "undoped_conductivity_over_relaxation_time_1e18_per_ohm_m_s": {"300 K": 0.00016, "600 K": 0.069, "900 K": 0.67}, "undoped_conductivity_over_relaxation_time_by_axis_1e18_per_ohm_m_s": {"best conducting": {"300 K": 0.00034, "600 K": 0.14, "900 K": 1.3}, "second": {"300 K": 8.1e-05, "600 K": 0.033, "900 K": 0.37}, "third": {"300 K": 6.1e-05, "600 K": 0.032, "900 K": 0.32}}, "undoped_carriers_of_each_sign_per_cm3": {"300 K": 1300000000000000.0, "600 K": 5.8e+17, "900 K": 6.1e+18}, "fermi_level_below_the_valence_band_top_eV": {"300 K": [-0.09, -0.03, 0.04, 0.24], "600 K": [-0.24, -0.13, 0.0, 0.23], "900 K": [-0.28, -0.23, -0.06, 0.21]}, "conductivity_mass_in_electron_masses": {"300 K": [0.55, 0.55, 0.56, 0.71], "600 K": [0.59, 0.59, 0.6, 0.75], "900 K": [0.65, 0.65, 0.67, 0.81]}, "seebeck_mass_in_electron_masses": {"300 K": [1.5, 1.5, 1.5, 1.0], "600 K": [1.4, 1.4, 1.4, 1.1], "900 K": [1.3, 1.3, 1.3, 1.2]}, "highest_power_factor_over_relaxation_time_1e10_W_per_m_K2_s": {"300 K": 14, "600 K": 29, "900 K": 42}, "doping_at_that_power_factor_per_cm3": {"300 K": 1e+20, "600 K": 2e+20, "900 K": 4e+20}, "seebeck_coefficient_at_that_power_factor_microvolt_per_K": {"300 K": 150, "600 K": 165, "900 K": 168}, "gap_of_these_bands_eV": 0.52}, "ground_state": {"method": "r²SCAN", "program": "dft", "energy_above_hull_meV_per_atom": 0, "magnetic_order": "none"}, "notes_on_the_results": {"notes": ["The undoped crystal's own electrons and holes change the coefficient by 10 μV/K or more up to 10¹⁸ per cm³ at 600 K and up to 10¹⁹ at 900 K, and the second set's often at heavier doping and lower temperature too. Those values, of which some even have their sign reversed, hang on the gap, and on giving electrons and holes the same relaxation time. r²SCAN usually makes a gap too narrow. HSE06 gives these bands a gap of 0.98 eV.", "The bands have a gap of 0.52 eV, against a gap of 0.52 eV without spin–orbit coupling.", "Within 0.3 eV of their top, the valence bands have maxima at the zone-boundary point k = (0, 1, 0) (one valley), at Γ (one valley, 0.02 eV lower) and at Γ (one valley, 0.30 eV lower). Here k is in the reciprocal axes of the conventional cell. Valleys with a barrier of under 15 meV between them count as one.", "The values without an axis are for grains of all orientations side by side. In so low a symmetry the axes are the conductivity's principal ones, which are found anew at each doping and temperature. It can conduct under 5% as well along the third as it does at best, so the coefficient there is of little use, and a few carriers of the other sign can set it.", "The remaining notes are on the crystal's structure and ground state.", "At its size, the gap in r²SCAN is typically 20 to 40% too narrow, by our tests, and can be under half the real one."]}, "run_times": {"this_property": ["r²SCAN+SOC single point with band energies, 4 runs (12 atoms, 100 k-points): from 17 s (bands at 5 k-points) to 95 s (bands at 236 k-points) on 16 vCPUs (AMD EPYC), summing to 3.9 min.", "BoltzTraP2, band interpolation and Boltzmann transport (12 atoms, 18 bands, 530 irreducible k-points): 34 s on 4 vCPUs (AMD EPYC).", "BoltzTraP2, band interpolation and search for valleys (12 atoms, 18 bands, 530 irreducible k-points): 31 s on 4 vCPUs (AMD EPYC).", "Together these used 66 vCPU-minutes."]}}